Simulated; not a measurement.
{"formula": "Ba3La3MgSe8", "space_group": "R-3m", "property": "electric field gradients and quadrupole couplings", "method": {"name": "r²SCAN+rVV10", "program": "dft", "known_error": "In our tests on 74 crystals, 83 quadrupole couplings of various elements lay typically 10% from the measured ones, and within 25% four times in five, though small ones can be far off."}, "notes": ["The gradients are for atoms at rest. Vzz is the tensor's principal value of largest size. A coupling is the size of eQVzz/h, for the isotope's tabulated quadrupole moment Q (Stone, IAEA, INDC(NDS)-0833, 2021). A site's number counts its element's sites in the structure's order."], "caution": "Some of these results are doubtful; see the notes after them.", "structure": {"cell": {"a": 8.681, "c": 22.476}, "sites": [["Ba", "9d", 0.5, 0, 0.5], ["La", "9e", 0.5, 0, 0], ["Mg", "3a", 0, 0, 0], ["Se", "6c", 0, 0, 0.257], ["Se", "18h", 0.1589, 0.8411, 0.0709]], "relaxed_in": "r²SCAN+rVV10", "starting_structure": "a calculated one from the Alexandria database"}, "values": {"sites": {"Ba": {"Vzz_1e21_V_per_m2": -6.66, "asymmetry": 0.15, "isotope": "137Ba", "quadrupole_coupling_size_MHz": 38.0, "highest_NQR_line_MHz": 19.1}, "La": {"Vzz_1e21_V_per_m2": -5.01, "asymmetry": 0.55, "Vzz_axis": "at right angles to c", "isotope": "139La", "quadrupole_coupling_size_MHz": 24.9, "highest_NQR_line_MHz": 5.18}, "Mg": {"Vzz_1e21_V_per_m2": 0.05, "asymmetry": 0.0, "isotope": "25Mg", "quadrupole_coupling_size_MHz": 0.255, "highest_NQR_line_MHz": 0.077}, "Se1": {"Vzz_1e21_V_per_m2": 0.97, "asymmetry": 0.0}, "Se2": {"Vzz_1e21_V_per_m2": 2.28, "asymmetry": 0.38}}}, "ground_state": {"method": "r²SCAN+rVV10", "program": "dft", "energy_above_hull_meV_per_atom": 91, "magnetic_order": "none"}, "notes_on_the_results": {"notes": ["At Ba, Mg, Se1 and Se2, a coarser mesh of k-points may change the gradient by up to a quarter, or by 0.04 × 10²¹ V/m² where it is small.", "The remaining notes are on the crystal's structure and ground state.", "The ground state's Fermi level lies about 0.5 eV above a gap of about 1.7 eV, with 1 electron between them for every 15 atoms."]}, "run_times": {"this_property": ["r²SCAN+rVV10 single point with electric field gradients, 2 runs (15 atoms): 18 s (6×6×6 k-mesh) and 19 s (432 k-points) on 16 vCPUs (AMD EPYC)."]}}